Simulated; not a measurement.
{"material": "amorphous SiO₂/largely crystalline HfO₂ with an oxide layer of 75% V and 25% Sc", "family": "dipole layers between amorphous silica and largely crystalline hafnia", "design": {"dopant": "V", "codopant": "Sc", "share": 25}, "added_cations_1e14_per_cm2": {"Sc": 1.81, "V": 5.44}, "method": "Learned potentials made this structure. NEP89 quenched the two films, and PET-MAD relaxed them, and then, with every mass set to 25 u, melted the middle of the stack at 5000 K, held it at 3200 K for 4.5 ps, cooled it to 1400 K in 9 ps and then to 100 K, and relaxed it. r²SCAN at 500 eV (PAW, Γ point, dipole correction) then relaxed it for up to 12 steps, towards 0.12 eV/Å. Atoms tagged 0 stayed where the potentials put them, and those tagged 2 moved as one body. The undoped stacks' and crystalline oxides' values were calculated beforehand in the DFT code, with the same PAW files. A threshold shift is the vacuum step of a blank, which is the same stack with a layer of HfO₂, less this stack's.", "check_against_measurements": "This method missed its check: for six elements, differences between mean shifts were 0.32 V off, where 0.25 was allowed and predicting no change gives 0.44. That supports a large change's direction, and not its size. The other quantities are unchecked. Measured with Sc alone, in other stacks: −0.05 V for a whole film of its oxide, with fixed charge taken out (Adachi et al., ECS Transactions 11(4), 157, 2007). No measured shift was compared for V.", "limits": "There is no silicon channel, gate metal or fixed charge, and the layer was put at the interface by hand. The potentials have no explicit long-range electrostatics. PET-MAD's energies favour large dipoles more than r²SCAN's do, so it probably exaggerates differences between layers. The slab's free faces can set its gap. The melt's height is fixed by an assumed volume for each oxide, which the added thickness mostly repeats.", "note": "This is one small glass. Its step scatters from glass to glass by 0.6 to 1.2 V, depending on the layer, so only the mean of many is a prediction. A state's shares are as the DFT code divides it among the atoms, and another division would give other shares.", "zero_of_the_shifts": "The blank only adds HfO₂ to HfO₂, which should shift nothing, yet its vacuum step lies 0.26 ± 0.05 V from that of the stack with no layer, for an unknown cause. So the zero of these shifts is unsure by about that much, and those from the blank were mostly more negative than the measured ones. This layer's mean shift is negative from the blank and positive from the stack with no layer, so the calculation doesn't show which way it moves a threshold.", "threshold_shift_of_all_cells_V": {"mean": -0.127, "standard_error": 0.072, "cells": 121, "mean_from_the_stack_with_no_layer": 0.141}, "r2SCAN": {"vacuum_step_hafnia_less_silica_eV": -0.862, "slab_gap_eV": 1.538, "highest_filled_state_shares": {"Si": 0.0, "O": 0.95, "Hf": 0.05, "V": 0.0, "Sc": 0.0}, "lowest_empty_state_shares": {"Si": 0.0, "O": 0.25, "Hf": 0.04, "V": 0.7, "Sc": 0.01}, "threshold_shift_V": -0.298, "largest_force_left_eV_per_angstrom": 0.105, "dopants": {"Sc": {"effective_coordination_number": 5.75, "oxygen_bond_angstrom": 2.108, "share_of_its_oxygens_on_Si": 0.0, "share_of_its_oxygens_on_Hf": 0.92}, "V": {"effective_coordination_number": 3.95, "oxygen_bond_angstrom": 1.73, "share_of_its_oxygens_on_Si": 0.09, "share_of_its_oxygens_on_Hf": 0.73}}, "Si_O_Si_bridges": 46, "oxygens_on_one_Si": 4, "O_O_bonds": 0}, "structure_from_the_learned_potentials": {"cell_angstrom": [10.5, 10.5, 30.0], "elements": "Si Si O O Si O Si O Si Si O O O O O O Si O O Si O O Si O O O O O Si O O O O Si O O Si Si O O Si O Si Si O O Si Si O O O O O O Si O O O O O O O Si O O Si O Si Si O O Si O O O O O O Hf O Hf O O O Hf O O O O O O O Hf O O Hf O O O Hf O Hf Hf Hf Hf O Hf O Hf Hf O Hf O O O O O Hf O O Hf Hf O O Hf Hf O O O O O O O O O Hf Hf O O O Hf O Hf Hf O O V O Sc O V V V O V V O O O O O Sc O O O O O O O O", "tags": "01010000111000011101111001001111111001100001110001010110001110011110111022211112211121111122122211112122122121122121211221212111121112221121111211111111111111111111111111", "positions_angstrom": [[4.026, 0.804, 6.166], [8.007, 3.754, 12.031], [7.85, 9.579, 5.32], [7.7, 6.639, 9.906], [6.425, 9.243, 6.078], [7.815, 1.216, 8.534], [9.622, 6.257, 5.995], [5.628, 2.714, 8.813], [4.746, 7.806, 10.814], [2.802, 2.454, 10.722], [1.239, 5.446, 11.694], [0.784, 2.546, 5.475], [5.471, 4.987, 5.526], [0.204, 5.222, 5.295], [9.85, 6.064, 7.614], [5.284, 7.631, 9.287], [6.813, 1.96, 9.637], [1.934, 9.969, 9.637], [6.724, 6.075, 7.587], [6.344, 6.422, 9.071], [10.408, 4.355, 9.738], [3.664, 3.758, 10.318], [0.423, 4.1, 11.275], [9.876, 7.841, 5.648], [8.093, 5.905, 5.486], [4.302, 9.343, 11.041], [2.8, 4.302, 5.414], [1.184, 4.244, 7.488], [7.498, 6.797, 11.511], [6.046, 0.832, 10.515], [1.55, 6.283, 9.2], [2.265, 1.972, 9.279], [7.317, 2.995, 13.27], [4.714, 4.008, 9.11], [5.641, 5.141, 9.745], [3.598, 0.368, 7.699], [8.024, 10.09, 8.443], [1.903, 6.598, 10.767], [5.999, 7.408, 11.792], [4.524, 2.376, 6.01], [1.084, 0.961, 5.778], [5.212, 10.276, 5.694], [9.383, 9.387, 5.89], [8.699, 9.396, 11.269], [9.632, 3.714, 12.147], [3.69, 1.356, 11.527], [1.238, 4.073, 5.876], [2.177, 0.593, 8.488], [4.113, 4.438, 7.667], [5.588, 10.465, 12.962], [6.049, 7.687, 5.679], [3.481, 6.816, 11.035], [2.629, 0.649, 5.297], [7.879, 9.405, 9.887], [7.094, 10.259, 13.579], [6.734, 9.429, 7.68], [9.28, 9.691, 7.495], [1.032, 0.646, 7.366], [7.573, 3.006, 10.631], [10.103, 9.964, 10.75], [1.186, 7.969, 11.189], [10.432, 10.447, 5.197], [4.257, 4.004, 6.109], [8.144, 10.441, 12.357], [7.639, 5.34, 12.163], [1.128, 9.544, 10.972], [8.627, 7.902, 11.919], [0.467, 5.274, 8.508], [4.914, 0.271, 11.518], [9.896, 6.863, 15.354], [2.553, 9.103, 14.534], [6.55, 6.152, 5.993], [5.524, 9.861, 23.992], [7.989, 8.442, 22.649], [2.974, 9.984, 24.105], [1.424, 9.938, 20.34], [7.741, 2.796, 16.39], [0.168, 1.184, 22.046], [0.384, 4.967, 19.781], [10.497, 10.012, 24.148], [9.825, 1.438, 23.795], [1.439, 10.227, 12.427], [0.2, 8.309, 22.052], [7.416, 8.856, 14.354], [9.592, 4.775, 23.662], [3.251, 8.445, 18.485], [6.877, 6.462, 20.587], [6.914, 8.772, 19.09], [10.376, 5.289, 17.625], [0.224, 4.951, 21.96], [3.085, 6.642, 24.032], [8.013, 4.59, 22.478], [5.218, 1.612, 20.033], [0.589, 3.101, 23.941], [8.458, 6.467, 24.123], [6.745, 10.046, 22.422], [9.462, 6.59, 19.77], [1.243, 3.069, 20.5], [5.498, 4.88, 22.063], [5.431, 5.079, 19.975], [5.553, 1.386, 22.186], [4.816, 8.113, 19.817], [4.228, 8.324, 23.543], [1.918, 3.097, 22.416], [7.794, 3.021, 18.47], [2.741, 8.351, 22.129], [1.63, 10.048, 22.498], [7.96, 9.993, 17.014], [4.28, 1.138, 23.796], [10.422, 1.629, 20.022], [4.092, 6.463, 20.514], [9.65, 8.117, 23.7], [0.398, 6.527, 24.004], [4.373, 10.221, 20.004], [2.819, 4.889, 22.188], [10.067, 8.709, 17.895], [5.806, 1.828, 24.803], [5.816, 5.902, 16.634], [4.049, 3.406, 20.074], [8.676, 3.047, 24.504], [6.954, 6.416, 22.605], [3.262, 8.402, 16.404], [8.064, 0.957, 23.074], [7.204, 4.919, 18.222], [4.348, 5.025, 23.697], [6.199, 0.534, 16.464], [9.204, 9.748, 20.207], [6.585, 3.172, 20.065], [1.395, 6.697, 20.296], [3.505, 3.102, 23.866], [9.44, 3.419, 19.591], [6.42, 1.32, 18.306], [1.053, 1.195, 18.525], [5.577, 6.854, 23.979], [2.758, 1.233, 22.274], [1.712, 6.552, 22.434], [8.654, 8.423, 15.831], [7.009, 0.391, 20.502], [6.037, 4.38, 24.483], [5.449, 8.501, 21.826], [2.694, 10.438, 18.764], [5.524, 6.74, 18.474], [0.159, 8.222, 19.804], [6.866, 2.895, 23.564], [8.988, 1.157, 18.579], [4.764, 9.771, 16.535], [1.389, 10.23, 14.176], [10.394, 9.84, 15.016], [10.462, 0.152, 17.111], [5.335, 2.218, 15.509], [3.338, 3.488, 18.352], [1.317, 2.756, 15.55], [6.747, 3.009, 14.997], [2.127, 4.582, 18.671], [0.508, 5.847, 16.16], [7.903, 10.183, 19.179], [7.483, 7.108, 16.688], [1.839, 6.8, 16.455], [1.481, 2.885, 11.536], [0.906, 4.407, 15.095], [6.336, 4.648, 15.125], [7.747, 6.81, 18.786], [2.516, 2.928, 16.689], [4.648, 4.388, 17.756], [10.48, 2.085, 16.228], [1.897, 9.994, 16.925], [7.278, 0.843, 14.742], [4.496, 6.983, 15.787], [1.838, 1.406, 14.456], [3.758, 1.652, 18.474]]}, "structure_after_r2SCAN": {"cell_angstrom": [10.5, 10.5, 30.0], "elements": "Si Si O O Si O Si O Si Si O O O O O O Si O O Si O O Si O O O O O Si O O O O Si O O Si Si O O Si O Si Si O O Si Si O O O O O O Si O O O O O O O Si O O Si O Si Si O O Si O O O O O O Hf O Hf O O O Hf O O O O O O O Hf O O Hf O O O Hf O Hf Hf Hf Hf O Hf O Hf Hf O Hf O O O O O Hf O O Hf Hf O O Hf Hf O O O O O O O O O Hf Hf O O O Hf O Hf Hf O O V O Sc O V V V O V V O O O O O Sc O O O O O O O O", "tags": "01010000111000011101111001001111111001100001110001010110001110011110111022211112211121111122122211112122122121122121211221212111121112221121111211111111111111111111111111", "positions_angstrom": [[4.026, 0.804, 6.166], [8.039, 3.84, 11.967], [7.85, 9.579, 5.32], [7.7, 6.735, 9.866], [6.425, 9.243, 6.078], [7.815, 1.216, 8.534], [9.622, 6.257, 5.995], [5.628, 2.714, 8.813], [4.75, 7.854, 10.808], [2.816, 2.483, 10.717], [1.236, 5.49, 11.691], [0.784, 2.546, 5.475], [5.471, 4.987, 5.526], [0.204, 5.222, 5.295], [9.85, 6.064, 7.614], [5.264, 7.657, 9.274], [6.834, 1.987, 9.628], [1.955, 9.951, 9.619], [6.724, 6.075, 7.587], [6.338, 6.458, 9.061], [10.416, 4.362, 9.741], [3.663, 3.787, 10.29], [0.442, 4.131, 11.276], [9.876, 7.841, 5.648], [8.093, 5.905, 5.486], [4.345, 9.398, 11.066], [2.8, 4.302, 5.414], [1.184, 4.244, 7.488], [7.522, 6.891, 11.472], [6.08, 0.878, 10.53], [1.522, 6.315, 9.21], [2.256, 1.963, 9.297], [7.279, 3.178, 13.218], [4.734, 4.025, 9.103], [5.66, 5.162, 9.737], [3.598, 0.368, 7.699], [8.024, 10.09, 8.443], [1.895, 6.652, 10.772], [6.008, 7.442, 11.771], [4.524, 2.376, 6.01], [1.084, 0.961, 5.778], [5.212, 10.276, 5.694], [9.383, 9.387, 5.89], [8.706, 9.486, 11.263], [9.652, 3.736, 12.149], [3.721, 1.41, 11.53], [1.238, 4.073, 5.876], [2.177, 0.593, 8.488], [4.113, 4.438, 7.667], [5.639, 10.582, 12.977], [6.049, 7.687, 5.679], [3.476, 6.874, 11.022], [2.629, 0.649, 5.297], [7.865, 9.445, 9.898], [7.16, 10.458, 13.57], [6.734, 9.429, 7.68], [9.28, 9.691, 7.495], [1.032, 0.646, 7.366], [7.607, 3.06, 10.587], [10.116, 9.995, 10.703], [1.206, 8.026, 11.244], [10.432, 10.447, 5.197], [4.257, 4.004, 6.109], [8.19, 10.584, 12.318], [7.73, 5.43, 12.08], [1.138, 9.593, 10.965], [8.625, 8.0, 11.923], [0.467, 5.274, 8.508], [4.947, 0.332, 11.533], [10.05, 7.222, 15.321], [2.686, 9.512, 14.534], [6.55, 6.152, 5.993], [5.654, 10.259, 23.974], [8.12, 8.84, 22.632], [3.105, 10.383, 24.088], [1.55, 10.329, 20.322], [7.831, 3.056, 16.338], [0.297, 1.593, 22.026], [0.527, 5.352, 19.756], [10.628, 10.411, 24.13], [9.956, 1.836, 23.778], [1.45, 10.384, 12.366], [0.332, 8.685, 22.035], [7.537, 9.09, 14.368], [9.723, 5.174, 23.645], [3.433, 8.815, 18.458], [7.001, 6.857, 20.563], [7.05, 9.146, 19.054], [10.525, 5.72, 17.613], [0.361, 5.345, 21.939], [3.216, 7.04, 24.015], [8.144, 4.988, 22.461], [5.357, 1.985, 20.016], [0.72, 3.499, 23.924], [8.589, 6.866, 24.105], [6.876, 10.444, 22.404], [9.601, 6.974, 19.778], [1.382, 3.461, 20.475], [5.636, 5.258, 22.046], [5.557, 5.451, 19.964], [5.684, 1.784, 22.169], [4.983, 8.48, 19.798], [4.359, 8.723, 23.526], [2.049, 3.495, 22.398], [7.927, 3.38, 18.43], [2.872, 8.75, 22.112], [1.761, 10.446, 22.481], [8.117, 10.353, 17.006], [4.411, 1.536, 23.778], [10.584, 2.022, 19.991], [4.232, 6.843, 20.492], [9.781, 8.515, 23.682], [0.529, 6.926, 23.986], [4.52, 10.593, 19.997], [2.95, 5.288, 22.171], [10.199, 9.07, 17.88], [5.937, 2.227, 24.786], [5.969, 6.263, 16.603], [4.168, 3.791, 20.049], [8.807, 3.446, 24.486], [7.085, 6.815, 22.588], [3.42, 8.768, 16.383], [8.195, 1.356, 23.057], [7.369, 5.27, 18.159], [4.479, 5.424, 23.68], [6.356, 0.878, 16.449], [9.318, 10.1, 20.199], [6.718, 3.55, 20.023], [1.54, 7.082, 20.26], [3.636, 3.5, 23.849], [9.594, 3.801, 19.514], [6.559, 1.668, 18.293], [1.201, 1.561, 18.5], [5.708, 7.252, 23.962], [2.889, 1.632, 22.257], [1.843, 6.95, 22.417], [8.802, 8.766, 15.838], [7.145, 0.779, 20.484], [6.168, 4.779, 24.466], [5.586, 8.891, 21.814], [2.847, 10.803, 18.749], [5.675, 7.075, 18.454], [0.298, 8.596, 19.79], [6.997, 3.293, 23.547], [9.126, 1.523, 18.577], [4.91, 10.141, 16.53], [1.472, 10.557, 14.11], [10.521, 10.178, 15.009], [10.616, 0.508, 17.102], [5.419, 2.527, 15.479], [3.478, 3.857, 18.324], [1.442, 3.102, 15.525], [6.814, 3.319, 14.958], [2.258, 4.95, 18.615], [0.662, 6.218, 16.129], [8.04, 10.558, 19.162], [7.637, 7.456, 16.689], [2.003, 7.165, 16.408], [1.507, 2.932, 11.538], [1.049, 4.759, 15.09], [6.465, 4.968, 15.096], [7.898, 7.158, 18.766], [2.638, 3.247, 16.674], [4.78, 4.744, 17.696], [10.61, 2.455, 16.225], [2.028, 10.322, 16.943], [7.361, 1.086, 14.688], [4.668, 7.364, 15.758], [1.886, 1.734, 14.388], [3.894, 2.028, 18.469]]}, "run_times": ["melt and quench of 2 cells with the learned potential PET-MAD, 64 runs (170 atoms): 3,135 to 6,532 s each on 4 vCPUs (AMD EPYC).", "r²SCAN relaxation, 127 runs (170 atoms): 95 to 1,466 s each on 16 vCPUs (AMD EPYC, Intel Xeon).", "HSE06 single point, 4 runs (170 atoms): 606 to 835 s each on 16 vCPUs (AMD EPYC)."]}